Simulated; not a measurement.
{"material": "amorphous C₈₀Si₂₀ at 2.629 g/cm³", "family": "covalent amorphous films", "design": {"base": "C", "second": "Si", "second_percent": 20, "third": null, "third_percent": 0, "fourth": null, "fourth_percent": 0, "packing": 89}, "nominal_atomic_percent": {"C": 80.0, "Si": 20.0}, "method": "Learned potentials (NEPs) cooled 6 melts of about 100 atoms (starting temperature 4300 to 4700 K) at 37 to 160 K/ps, at the design's density. Of several coolings of each, the amorphous one of lowest energy was annealed by the learned potential PET-MAD. The amorphous ones were 5 from NEP89. r²SCAN+rVV10 then relaxed each glass's atoms at 0 K. Springs hindered gas molecules from forming while it was hot, and where there is Si they also hinder any O from bonding to C or H. The density is an input. So fast a quench leaves far more dangling bonds than a real film has, and the composition may really crystallise or unmix. VASP then calculated the cells in r²SCAN+rVV10 at one k-point, without spin. A learned potential proposes how the ions follow a strain or a field, and directions in which it slides are pinned. That can leave one cell's modulus a fifth too high. The moduli are Voigt's averages, an upper bound. Neighbours are counted within 0.4 Å of the sum of their covalent radii but not across four-membered rings, and their means are over the atoms other than hydrogen. The mean bond length averages each kind of bond's median, and leaves out bonds to hydrogen. The formation energy is from the elements' crystals and molecules, with no correction. The electrons' responses are plain r²SCAN's. The spectrum is of independent electrons on a finer mesh, with the empty bands raised by HSE06's shift. The index is at 633 nm, from ε∞ in a finite field, with that spectrum's dispersion.", "check_against_measurements": {"summary": "Against measurements on deposited films, at their measured densities, this method's mean error, and its root-mean-square error in a change, were: Young's modulus 15% high and 31% (9 cases, and 4 with no value); index 31% high and 76% (10 cases, and 7 with no value); dielectric constant κ 4% low and 23% (13 cases, and 1 with no value). Over amorphous materials of all sorts, they were 1% high and 2% for 50 bond lengths, and 1% high and 13% for 53 coordination numbers. The index did no better than predicting no change. No formation energy or thermal conductivity was compared.", "properties": {"Young's modulus": {"bar": "missed, with an error in a change of 31%, against a bar of 22% and 143% for predicting no change", "least_change_taken_as_resolved": "37%"}, "dielectric constant κ": {"bar": "missed, with an error in a change of 23%, against a bar of 15% and 40% for predicting no change", "least_change_taken_as_resolved": "27%"}, "mean bond length": {"bar": "missed, with an error in a change of 2.7% among films, against a bar of 2% and 22% for predicting no change", "least_change_taken_as_resolved": "4%"}, "mean coordination number": {"bar": "missed, with an error in a change of 13% (15% among films), against a bar of 10% and 69% for predicting no change", "least_change_taken_as_resolved": "17%"}}, "failed": {"refractive index": "an error in a change of 76%, against a bar of 3.5% and 18% for predicting no change"}}, "caution": "Some of these results are doubtful; see the notes after them.", "density_g_per_cm3": {"mean": 2.629, "standard_error": 0.0, "cells": 5}, "youngs_modulus_gpa": {"mean": 277.271, "standard_error": 11.571, "cells": 5}, "mean_coordination": {"mean": 3.484, "standard_error": 0.038, "cells": 5}, "mean_bond_length_angstrom": {"mean": 1.663, "standard_error": 0.005, "cells": 5}, "formation_energy_ev_per_atom": {"mean": 0.524, "standard_error": 0.018, "cells": 5}, "pressure_gpa": {"mean": 2.191, "standard_error": 1.617, "cells": 5}, "neighbours": {"C": {"C": {"number": 2.55, "median_distance_angstrom": 1.452}, "Si": {"number": 0.778, "median_distance_angstrom": 1.896}}, "Si": {"C": {"number": 3.11, "median_distance_angstrom": 1.896}, "Si": {"number": 1.0, "median_distance_angstrom": 2.369}}}, "notes_on_the_results": {"remarks": ["1 of the 6 melts ended with crystallites or stacked layers, and is left out.", "Cell 1 gave no response to a field. The electrons didn't reach self-consistency.", "Cell 2 gave no response to a field. Its gap in r²SCAN is under 0.25 eV, which is too narrow for a finite field.", "Cell 3 gave no response to a field. Its ε∞ was very uneven or far too large, as a level in the gap can make it, and is left out.", "Cell 4 gave no response to a field. Its gap in r²SCAN is under 0.25 eV, which is too narrow for a finite field.", "HSE06's highest filled and lowest empty levels at Γ, which may be a defect's, lie 0.54, 0.52, 0.49, 0.32 eV apart in the cells. It puts the six levels on each side of the gap 0.46 eV further apart, on average, than r²SCAN does."]}, "run_times": ["melt and quenches on learned NEPs in LAMMPS, and an anneal on PET-MAD-S 1.6, 6 runs (100 atoms): 5,521 to 5,740 s each on 4 vCPUs (AMD EPYC).", "r²SCAN+rVV10 relaxation in VASP, 5 runs (100 atoms): 312 to 666 s each on 16 vCPUs (AMD EPYC, Intel Xeon).", "r²SCAN response to a field in VASP, with no result, 3 runs: 44 to 2,708 s each on 16 vCPUs (AMD EPYC).", "r²SCAN+rVV10 elastic constants in VASP, 5 runs (100 atoms): 510 to 1,223 s each on 16 vCPUs (AMD EPYC).", "HSE06 levels in VASP, 4 runs (100 atoms): 52 to 89 s each on 16 vCPUs (AMD EPYC).", "r²SCAN optical spectrum in VASP, 4 runs (100 atoms): 320 to 391 s each on 16 vCPUs (AMD EPYC, Intel Xeon).", "r²SCAN response to a field in VASP (100 atoms): 2,124 s on 16 vCPUs (AMD EPYC).", "a step, with no result: 316 s on 16 vCPUs (AMD EPYC)."]}